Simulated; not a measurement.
{"formula": "YNiCu2Ga", "space_group": "Imm2", "property": "electric field gradients and quadrupole couplings", "method": {"name": "r²SCAN", "program": "our DFT code", "known_error": "In our tests on 74 crystals, 83 quadrupole couplings of various elements lay typically 10% from the measured ones, and within 25% four times in five, though small ones can be far off."}, "notes": ["The gradients are for atoms at rest. Vzz is the tensor's principal value of largest size. A coupling is the size of eQVzz/h, for the isotope's tabulated quadrupole moment Q (Stone, IAEA, INDC(NDS)-0833, 2021). A site's number counts its element's sites in the structure's order.", "The gradient at Ni is less sure than the known error says. In our repeats of gradients over 0.3 × 10²¹ V/m² that passed our other checks, our DFT code's and VASP's sizes differed by over a quarter at 17 of 48 sites of Ni and 12 of 44 of Ir, against 4% of all others."], "caution": "Some of these results are doubtful; see the notes after them.", "structure": {"cell": {"a": 3.834, "b": 3.925, "c": 10.529}, "sites": [["Y", "2a", 0, 0, 0], ["Ni", "2a", 0, 0, 0.3921], ["Cu", "2a", 0, 0, 0.6155], ["Cu", "2b", 0, 0.5, 0.2587], ["Ga", "2b", 0, 0.5, 0.756]], "relaxed_in": "r²SCAN", "starting_structure": "a calculated one from the Alexandria database"}, "values": {"sites": {"Y": {"Vzz_1e21_V_per_m2": 6.55, "asymmetry": 0.01}, "Ni": {"Vzz_1e21_V_per_m2": -1.65, "asymmetry": 0.95, "isotope": "61Ni", "quadrupole_coupling_size_MHz": 6.45, "highest_NQR_line_MHz": 3.68}, "Cu1": {"Vzz_1e21_V_per_m2": -2.81, "asymmetry": 0.19, "Vzz_axis": "along c (towards a neighbouring Ni)", "isotope": "63Cu", "quadrupole_coupling_size_MHz": 15.0, "highest_NQR_line_MHz": 7.52}, "Cu2": {"Vzz_1e21_V_per_m2": 0.85, "asymmetry": 0.09, "Vzz_axis": "along a", "isotope": "63Cu", "quadrupole_coupling_size_MHz": 4.52, "highest_NQR_line_MHz": 2.26}, "Ga": {"Vzz_1e21_V_per_m2": -3.19, "asymmetry": 0.78, "isotope": "69Ga", "quadrupole_coupling_size_MHz": 13.2, "highest_NQR_line_MHz": 7.24}}}, "ground_state": {"method": "r²SCAN", "program": "our DFT code", "energy_above_hull_meV_per_atom": 97, "magnetic_order": "none"}, "notes_on_the_results": {"notes": ["By Löwdin's projections, Cu1's d orbitals hold 9.71 electrons, and dxy + dx²−y² − (dxz + dyz)/2 − dz² is +0.01, with z along the axis of Vzz; Cu2's d orbitals hold 9.73 electrons, and dxy + dx²−y² − (dxz + dyz)/2 − dz² is 0.00, with z along the axis of Vzz. These counts move charge from anions to cations, so they compare only between sites with like neighbours, and to about 0.03 electron. A positive imbalance makes Vzz more positive, but uneven p orbitals, which aren't counted, often outweigh it.", "At Y, Ni and Ga, a coarser mesh of k-points may change the gradient by up to a quarter, or by 0.04 × 10²¹ V/m² where it is small.", "Where the asymmetry is near 1, Vzz's sign and axis say little."]}, "run_times": {"this_property": ["Our DFT code, r²SCAN single point with electric field gradients (5 atoms, 5,400 k-points): 22 s on 16 vCPUs (AMD EPYC).", "Our DFT code, r²SCAN single point with electric field gradients (5 atoms, 2,304 k-points): 95 s on 4 vCPUs (Intel Xeon).", "Our DFT code, r²SCAN single point (5 atoms, 1,125 k-points): 85 s on 4 vCPUs (Intel Xeon).", "Together these used 18 vCPU-minutes."]}}